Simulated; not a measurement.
{"formula": "C13H16N4OS", "space_group": "P-1", "property": "effective masses", "method": {"name": "r²SCAN+rVV10 without spin–orbit coupling or phonons, as the bare bands' conductivity masses, averaged over each edge's carriers at 300 K", "program": "The DFT code and BoltzTraP2 26.3.1"}, "notes": ["A carrier's mass is the harmonic mean over directions.", "The distance to the next band is the least at one k-point, among the states within 0.1 eV of the edge.", "A density-of-states mass gives the effective density of states at 300 K, and can lie under the conductivity mass where a band isn't parabolic.", "Values are capped at 50 mₑ. A heavier mass is only rough, and the interpolation's noise can make it far too light.", "Coordinates of k are in the reciprocal axes of the conventional cell.", "The remaining notes are on the crystal's structure and ground state.", "In a crystal of molecules, the gap in r²SCAN+rVV10 was typically 35 to 45% narrower than by G₀W₀ in our tests."], "structure": {"cell": {"a": 5.072, "b": 9.552, "c": 13.758, "alpha": 89.93, "beta": 102.91, "gamma": 95.16}, "sites": [["C", "2i", 0.0182, 0.1641, 0.3839], ["C", "2i", 0.0459, 0.7628, 0.9362], ["C", "2i", 0.1064, 0.2483, 0.88], ["C", "2i", 0.1045, 0.8491, 0.1069], ["C", "2i", 0.12, 0.7769, 0.8402], ["C", "2i", 0.1684, 0.3352, 0.0488], ["C", "2i", 0.1516, 0.6262, 0.6252], ["C", "2i", 0.1783, 0.8531, 0.0164], ["C", "2i", 0.2411, 0.3398, 0.9565], ["C", "2i", 0.2236, 0.4878, 0.6658], ["C", "2i", 0.3539, 0.8778, 0.8301], ["C", "2i", 0.4328, 0.4251, 0.6191], ["C", "2i", 0.5118, 0.2874, 0.6674], ["H", "2i", 0.0374, 0.4159, 0.6535], ["H", "2i", 0.0974, 0.8736, 0.4794], ["H", "2i", 0.1664, 0.2517, 0.8091], ["H", "2i", 0.2057, 0.9211, 0.1673], ["H", "2i", 0.2369, 0.4005, 0.1823], ["H", "2i", 0.2961, 0.9855, 0.8298], ["H", "2i", 0.2969, 0.4995, 0.7467], ["H", "2i", 0.339, 0.9296, 0.0058], ["H", "2i", 0.3373, 0.2083, 0.6573], ["H", "2i", 0.3535, 0.4096, 0.539], ["H", "2i", 0.4064, 0.4141, 0.9464], ["H", "2i", 0.3357, 0.7559, 0.3654], ["H", "2i", 0.4213, 0.8605, 0.7618], ["H", "2i", 0.3881, 0.4991, 0.3728], ["H", "2i", 0.4041, 0.6975, 0.2525], ["H", "2i", 0.5241, 0.8683, 0.8934], ["O", "2i", 0.3105, 0.4228, 0.1216], ["N", "2i", 0.0272, 0.302, 0.2333], ["N", "2i", 0.0337, 0.7198, 0.6745], ["N", "2i", 0.0781, 0.8053, 0.5361], ["N", "2i", 0.1845, 0.6785, 0.5407], ["S", "2i", 0.1707, 0.0239, 0.3595]], "relaxed_in": "r²SCAN+rVV10", "starting_structure": "a measured one from the Crystallography Open Database"}, "values": {"electron_mass_mₑ": 12, "electron_masses_by_direction_mₑ": {"along a": 4.4, "at 10° from [111]": "over 50", "at 25° from b": "over 50"}, "electron_density_of_states_mass_mₑ": 7.6, "effective_density_of_conduction_states_at_300_K_per_cm3": 5.3e+20, "conduction_bottom_at": "zone-boundary point k = (0, 0.5, −0.5)", "distance_to_the_next_conduction_band_eV": 0.12, "hole_mass_mₑ": 39, "hole_masses_by_direction_mₑ": {"at 16° from [1−10]": 20, "at 18° from [110]": 39, "normal to the ab plane": "over 50"}, "hole_density_of_states_mass_mₑ": 15, "effective_density_of_valence_states_at_300_K_per_cm3": 1.5e+21, "valence_top_at": "Γ", "distance_to_the_next_valence_band_eV": 0.01}, "ground_state": {"method": "r²SCAN+rVV10", "program": "dft", "energy_above_hull_meV_per_atom": 213, "magnetic_order": "none"}, "notes_on_the_results": {"notes": ["Electrons, whose edge lies at the zone-boundary point k = (0, 0.5, −0.5): 4.36 mₑ along a, 89 at 10° from [111] and 110 at 25° from b, with a harmonic mean of 12.0. Their density-of-states mass, with all bands and valleys, is 7.60 mₑ. At the edge's own wavevector, the next band lies 0.22 eV higher. Among the states within 0.1 eV of the edge, that vertical distance falls to about 0.12 eV.", "Holes, whose edge lies at Γ: 20.3 mₑ at 16° from [1−10], 39.1 at 18° from [110] and 650 normal to the ab plane, with a harmonic mean of 39.2. Their density-of-states mass, with all bands and valleys, is 15.1 mₑ. At the edge's own wavevector, the next band lies 0.25 eV lower. Among the states within 0.1 eV of the edge, that vertical distance falls to about 0.01 eV.", "The remaining notes are on the crystal's structure and ground state.", "Its volume ends 8% smaller than in the measured structure from which it began. The calculation leaves out thermal and zero-point expansion."], "on_the_method": {"known_error": "We have no test on crystals of molecules or on bands as narrow as its electrons' and holes', whose masses depend strongly on the functional, and whose real carriers often hop as small polarons."}}, "run_times": {"this_property": ["r²SCAN+rVV10 single point with band energies, 5 runs (70 atoms, 16 k-points): from 18 s (bands at 152 k-points) to 65 s (bands at 320 k-points) on 16 vCPUs, summing to 2.7 min.", "BoltzTraP2, band interpolation and Boltzmann transport (70 atoms, 5 bands, 173 irreducible k-points): 4 s on 4 vCPUs (AMD EPYC).", "Together these used 43 vCPU-minutes."]}}